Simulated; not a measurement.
{"formula": "HgBF4", "space_group": "C2/m", "property": "spin–orbit splittings at the band edges", "method": {"name": "r²SCAN with spin–orbit coupling", "program": "dft", "known_error": "In our tests on 11 semiconductors with no atom heavier than tellurium, r²SCAN's split-off energies were typically 5% under the measured ones (in Carrier and Wei, arXiv:cond-mat/0403409), while its gaps are usually too narrow, and its spin splittings have had only one test against measurement (Sakano et al., arXiv:1205.3005)."}, "notes": ["The bands, and so the gap, were made self-consistent with spin–orbit coupling, with no atom moved.", "The crystal has an inversion, which with time reversal keeps every level twofold, so no band's spins are split.", "Coordinates of k are in the reciprocal axes of the conventional cell.", "The remaining notes are on the crystal's structure and ground state.", "In a crystal of molecules, the gap in r²SCAN+rVV10 was typically 35 to 45% narrower than by G₀W₀ in our tests."], "structure": {"cell": {"a": 6.861, "b": 6.786, "c": 7.81, "beta": 115.65}, "sites": [["Hg", "4i", 0.0681, 0, 0.1786], ["B", "4i", 0.3926, 0, 0.6811], ["F", "4i", 0.211, 0, 0.5004], ["F", "4i", 0.3172, 0, 0.8192], ["F", "8j", 0.019, 0.3326, 0.6974]], "relaxed_in": "r²SCAN+rVV10", "starting_structure": "a guess, made by putting other elements into another crystal's structure, and relaxing or resizing it with learned potentials"}, "values": {"r²SCAN_gap_without_the_coupling_eV": 3.38, "r²SCAN_gap_with_the_coupling_eV": 3.35, "valence_top_at": "near k = (0, 0.67, 0.5)", "conduction_bottom_at": "zone-boundary point k = (0, 0, 0.5)", "valence_spin_splitting_meV": 0, "valence_spin_splitting_coefficient_α_eV_Å": 0, "conduction_spin_splitting_meV": 0, "conduction_spin_splitting_coefficient_α_eV_Å": 0}, "ground_state": {"method": "r²SCAN+rVV10", "program": "dft", "energy_above_hull_meV_per_atom": 0, "magnetic_order": "none"}, "notes_on_the_results": {"notes": ["Without the coupling, neither edge is a threefold level that lies clear of the other bands, so no split-off energy is given."]}, "run_times": {"this_property": ["r²SCAN single point, 2 runs (12 atoms): 8 s (75 k-points) and 24 s (243 k-points) on 4 vCPUs (Intel Xeon).", "r²SCAN single point with band energies, 2 runs (12 atoms, 75 k-points): 17 s (bands at 21 k-points) and 27 s (bands at 91 k-points) on 4 vCPUs (Intel Xeon).", "r²SCAN+SOC single point with band energies (12 atoms, 75 k-points, with a search for the band edges over many further k-points): 11 s on 16 vCPUs (Intel Xeon).", "Together these used 8.0 vCPU-minutes."]}}